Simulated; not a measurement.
{"formula": "BaCaBi", "space_group": "I4/mmm", "property": "electric field gradients and quadrupole couplings", "method": {"name": "r²SCAN+rVV10", "program": "dft", "known_error": "In our tests on 74 crystals, 83 quadrupole couplings of various elements lay typically 10% from the measured ones, and within 25% four times in five, though small ones can be far off."}, "notes": ["The gradients are for atoms at rest. Vzz is the tensor's principal value of largest size. A coupling is the size of eQVzz/h, for the isotope's tabulated quadrupole moment Q (Stone, IAEA, INDC(NDS)-0833, 2021, and for Bi arXiv:2503.19488). The gradients are calculated with harder PAW data than usual, which can change the gradients at elements other than Bi by about a tenth.", "Spin–orbit coupling is left out, which can move the gradients at and beside Bi. In our tests it moved some heavy elements' by next to nothing, and Bi's in Bi₂Se₃ by over half."], "caution": "Some of these results are doubtful; see the notes after them.", "values": {"sites": {"Ba": {"Vzz_1e21_V_per_m2": -0.58, "asymmetry": 0.0, "isotope": "137Ba", "quadrupole_coupling_size_MHz": 3.31, "highest_NQR_line_MHz": 1.66}, "Ca": {"Vzz_1e21_V_per_m2": -0.74, "asymmetry": 0.25, "isotope": "43Ca", "quadrupole_coupling_size_MHz": 0.731, "highest_NQR_line_MHz": 0.156}, "Bi": {"Vzz_1e21_V_per_m2": 0.34, "asymmetry": 0.0, "Vzz_axis": "along c (towards a neighbouring Ba)", "isotope": "209Bi", "quadrupole_coupling_size_MHz": 3.45, "highest_NQR_line_MHz": 0.576}}}, "structure": {"cell": {"a": 5.055, "c": 18.249}, "sites": [["Ba", "4e", 0, 0, 0.1731], ["Ca", "4c", 0, 0.5, 0], ["Bi", "4e", 0, 0, 0.3741]], "relaxed_in": "r²SCAN+rVV10", "starting_structure": "a calculated one from the Open Quantum Materials Database"}, "ground_state": {"method": "r²SCAN+rVV10", "program": "dft", "energy_above_hull_meV_per_atom": 0, "magnetic_order": "none"}, "notes_on_the_results": {"notes": ["By Löwdin's projections, Bi's p orbital along the axis of Vzz holds 1.38 electrons, and the two across it 1.35 each on average. These counts move charge from anions to cations, so they compare only between sites with like neighbours, and to about 0.03 electron. In our tests an imbalance of under 0.2 electron followed the gradient poorly.", "At Ba and Ca, a coarser mesh of k-points may change the gradient by up to a quarter, or by 0.04 × 10²¹ V/m² where it is small.", "The remaining notes are on the crystal's structure and ground state.", "The ground state's bands, in r²SCAN+rVV10, touch or overlap only slightly, and that functional can close a real gap."]}, "run_times": {"this_property": ["r²SCAN+rVV10 single point with electric field gradients (6 atoms, 1,728 k-points, 800 eV cutoff): 29 s on 16 vCPUs (AMD EPYC).", "r²SCAN+rVV10 single point with electric field gradients (6 atoms, 800 k-points, 800 eV cutoff): 72 s on 4 vCPUs (AMD EPYC).", "r²SCAN+rVV10 single point (6 atoms, 392 k-points): 19 s on 4 vCPUs (AMD EPYC).", "Together these used 14 vCPU-minutes."]}}